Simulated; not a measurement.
{"formula": "Zr5Ge0.75Sb2.25", "space_group": "P6_3/mcm", "property": "random alloy", "of": {"alloy": "Zr5(Ge1-xSbx)3", "x": 0.75}, "method": {"name": "r²SCAN on a special quasirandom cell of 64 atoms, at 0 K and without the entropy of mixing", "program": "The DFT code, and icet 4.0 for the arrangement", "known_error": "We have no test on such alloys, and in our tests on eight alloys of two metals, the mixing energy missed the measured or fitted one by 17 meV per atom on average, and by 48 in Cu–Au."}, "notes": ["The formation energy is relative to ω-Zr (lower in r²SCAN than its usual form), diamond Ge and rhombohedral Sb."], "values": {"mixing_energy_meV_per_atom": 3.9, "interaction_parameter_eV_per_shared_site": 0.055, "formation_energy_eV_per_atom": -0.792, "net_spin_moment_μB_per_atom": 0.01, "density_g_per_cm3": 7.44, "volume_Å3_per_atom": 21.9, "volume_above_vegards_law_percent": 0.1}, "structure": {"cell": {"a": 8.396, "c": 5.739}, "sites": [["Zr", "4d", "1/3", "2/3", 0], ["Zr", "6g", 0.2537, 0, 0.25], [{"Ge": 0.25, "Sb": 0.75}, "6g", 0.6134, 0, 0.25]], "relaxed_in": "r²SCAN", "starting_structure": "one between the relaxed Zr5Ge3 and Zr5Sb3, both begun in the structure of Zr5Ge3, which is a calculated one from the Materials Project"}, "ground_state": {"method": "r²SCAN", "program": "dft", "energy_above_hull_meV_per_atom": 49}, "notes_on_the_results": {"notes": ["Among measured and predicted phases the hull is of Zr10GeSb6 (P-31m), Zr6GeSb2 (P-62m) and Zr5Ge2Sb (I4/mcm), and lies 45 meV per atom below the end members in this structure, from which the mixing energy is taken.", "The mixing energy takes the end members on the cell's own k-points, and would be 3.6 meV per atom with them on their usual meshes. In our tests on small cells of metals, the k-points left errors of up to 4 meV per atom in the mixing energy.", "The cell's spins were started in the ferromagnetic order that was found for Zr5Sb3. No other start was tried, so a lower state may exist, and a real alloy's spins may be disordered. The mixing energy is taken from each end member's own lowest state, which for Zr5Ge3 has no moments.", "The structure is the supercell's average, in Zr5Ge3's symmetry, and the atoms lie up to 0.25 Å from its sites. A learned potential took the relaxation's first steps, and DFT finished it."]}, "run_times": {"this_property": ["r²SCAN single point, 5 runs (16 atoms): from 8 s (36 k-points, spin-polarised) to 68 s (324 k-points) on 4 vCPUs, summing to 2.5 min.", "r²SCAN relaxation, 2 runs (16 atoms): 28 s (175 k-points, 5 steps) and 57 s (324 k-points, 3 steps) on 4 vCPUs (Intel Xeon).", "r²SCAN single point with band energies (16 atoms, 175 k-points, bands at 78 k-points): 25 s on 4 vCPUs (AMD EPYC 9R45).", "The learned potential PET-MAD, first guess at the structure, which DFT may not use (16 atoms): 14 s on 4 vCPUs (AMD EPYC).", "r²SCAN single point, 5 runs (16 atoms): from 12 s (96 k-points, light settings) to 59 s (96 k-points, spin-polarised, light settings) on 4 vCPUs (AMD EPYC), summing to 2.9 min.", "r²SCAN single point, 14 runs (spin-polarised): from 17 s (16 atoms, 96 k-points, light settings) to 16 min (64 atoms, 75 k-points) on 16 vCPUs (AMD EPYC), summing to 23 min.", "r²SCAN relaxation, 3 runs (spin-polarised): from 26 s (16 atoms, 175 k-points, 5 steps) to 28 min (64 atoms, 36 k-points, 7 steps) on 16 vCPUs (AMD EPYC), summing to 53 min.", "r²SCAN single point with band energies (16 atoms, 324 k-points, bands at 78 k-points, spin-polarised): 42 s on 16 vCPUs (AMD EPYC).", "The learned potential PET-OMat, relaxations of the shaken end members, with the choice of their supercell (64 atoms): 32 s on 4 vCPUs (AMD EPYC).", "icet and the learned potential PET-OMat, search for a special quasirandom structure, and its relaxation to start DFT from (64 atoms): 42 s on 4 vCPUs (AMD EPYC).", "Together these used 21 vCPU-hours.", "Its runs, timed or not, include those on its pure end members."]}}